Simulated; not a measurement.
{"step": "(CH3)3CNH2* → (CH3)3CNH* + H*", "covered_by": "CO*, 12 in the cell, or 10.7 a nm²", "face": "Mo(110)", "about": "Part of a network of reactions for the thermal atomic layer deposition of Mo on itself. The slab was cut from the crystal at rev-vdW-DF2's lattice (a = 3.149 Å), and is 6.7 Å thick, with its lowest 50% of atoms held. In rev-vdW-DF2's tests of this slab with Cl, CO and an adatom, a finer k-mesh than the energies' moved an energy of adsorption by up to 0.03 eV (1.5%), a wider cell (where the site was the same) by 0.02 eV (0.8%), and more held layers by 0.02 eV (0.9%), where the percentages are of those energies' mean size. ", "method": "Plane-wave PAW DFT in our DFT code. rev-vdW-DF2 made the structures and vibrations, from starts that learned potentials proposed, and r²SCAN+rVV10, optB88-vdW and RPBE are single points on those structures. optB88-vdW is close kin to rev-vdW-DF2, so their agreement shows little. RPBE has no dispersion, so it binds large fragments too weakly, to the slab and to each other. A star marks what is adsorbed. Energies are electronic, with no zero-point energy unless they say so. PET-MAD ran with D3 dispersion. The slab is Mo64, with its lowest 32 atoms held, in a cell of 1.12 nm² by 25 Å, with a dipole correction. Its k-mesh is 2×2 shifted for structures and 3×3 for energies, which are extrapolated from a Gaussian smearing of 0.2 eV. Each energy had a search for lower electronic states. rev-vdW-DF2's also tested for a magnet, and the other methods have spin only where it found one. In a bond or a structure the slab's atoms are marked (s) and the layer's (l), and z is from the slab's highest atom under the layer alone. Atoms count as bonded within 1.22 times the sum of their covalent radii plus 0.1 Å, and hollows of different stacking aren't told apart. Wavenumbers are with the slab held still, so by the reduced mass the stretch of a bond to one of its atoms is too low, by up to about half where that atom is much the lighter. The layer is held still too, so the stretch of a heavy atom's bond to one of its light atoms can be several times too low. The layer's copies are spectators, and whatever the equation names is added to them. Every structure has that same count, which stay whole on the slab but are arranged anew, and its energy is taken against the layer alone, as its own search arranged it, which needn't be the lowest way. What is added can squeeze the spectators into the rest of a small cell, which can cost more than on a wide face at this coverage. Only a metal atom that is added, bare or in a complex, may bond to spectators, and not if one of its ligands is their like. Any other bond to one counts as another species, and so as another step. Whether such a layer would form, or last at a process's temperature, isn't tested here. Each reactant and product is at its lowest found, in a cell of its own with the whole layer.", "the_layer_alone_in_rev-vdW-DF2": {"copies_by_their_bonds": {"C to 1 Mo": 8, "C to 3 Mo": 4}}, "search": "The learned potential PET-MAD began 18 scans and 40 guesses with the bonds half made, tried tops in 112 further arrangements of the spectators, and refined the lowest. DFT tried 3 of its lowest paths, and a lower one may exist. Moves between sites, of the spectators too, are taken to be faster than the step.", "known_errors": ["Against 15 barriers of small molecules on Ru, Rh, Ir and NiAl, derived from measurements (three are those of functionals that match molecular beams, one of them RPBE), the mean absolute error was 0.41 eV (46% of the mean size) in rev-vdW-DF2, 0.50 (55%) in r²SCAN+rVV10, 0.35 (39%) in optB88-vdW and 0.16 (18%) in RPBE. On average rev-vdW-DF2 put the 7 from the gas 0.56 eV (77%) too low, the 5 splittings on the surface 0.29 eV (31%) too low and the 3 recombinations 0.28 eV (22%) too high. In rev-vdW-DF2, 29 differences between them of over 0.2 eV (0.87 on average) were 58% off, and 86% had the right sign. So rev-vdW-DF2 missed our pass mark (0.2 eV and 25%, with differences under 50% off and 85% right in sign). RPBE met it. Trends between faces are barely tested. No measured case had a halogen, a precursor or a large ligand, or was on Mo or a silicide.", "That check is of clean faces. Among spectators only two values were checked, water's binding among O on Ru and CO's barrier to burning among O on Rh (with 0.44 of a layer, against the measured 0.5), and the mean absolute error was 0.18 eV (20% of the mean size) in rev-vdW-DF2, 0.33 (37%) in r²SCAN+rVV10, 0.18 (21%) in optB88-vdW and 0.27 (30%) in RPBE. These are too few for a pass.", "A lower arrangement may exist. A fragment that is no step's reactant has seldom had such a start.", "Of 161 random states and tops on covered faces, a search twice as long from another seed found one lower by over 0.1 eV for 29 (18%), by 1.12 eV at most, and only a higher one for 25. It found one for 1 of the 2 that had none.", "In 14 random cases with no spin in the narrower cells, VASP's r²SCAN+rVV10 gave the saddles' heights over their two ends within 0.008 eV of this program's on average (1.0% of their mean size), and 0.04 eV at worst."], "outcome": "The top is a saddle that was converged on DFT's forces, with a negative curvature along its mode. DFT relaxations from its two sides gave the structures before and after it. Those could stop at 0.05 eV/Å, so either may be a shelf and no true minimum.", "top_above_the_reactants_eV": {"covered": {"rev-vdW-DF2": 1.26, "r²SCAN+rVV10": 0.93, "optB88-vdW": 1.53, "RPBE": 3.48, "range": "2.55 eV, 142% of their mean size (0.60 eV without RPBE)"}, "clean": {"rev-vdW-DF2": 0.67, "r²SCAN+rVV10": 0.68, "optB88-vdW": 0.75, "RPBE": 0.92}}, "top_above_the_free_molecule_eV": {"covered": {"rev-vdW-DF2": 0.87, "r²SCAN+rVV10": 0.53, "optB88-vdW": 1.02, "RPBE": 3.53, "range": "3.00 eV, 202% of their mean size (0.49 eV without RPBE)", "signs": "agree"}, "clean": {"rev-vdW-DF2": -0.67, "r²SCAN+rVV10": -0.81, "optB88-vdW": -0.65, "RPBE": 0.56}}, "rise_of_the_top_from_the_clean_face_eV": {"rev-vdW-DF2": 1.54, "r²SCAN+rVV10": 1.33, "optB88-vdW": 1.67, "RPBE": 2.97, "range": "1.64 eV, 87% of their mean size (0.34 eV without RPBE)", "signs": "agree"}, "rates": {"about": "By transition-state theory, at kT/h over the highest in free energy of the top and the two sides, with no tunnelling, diffusion or count of equivalent paths. Where two fragments meet, a constant is per site, and is to be multiplied by both coverages. The adsorbate's atoms vibrate harmonically on a rigid slab, with imaginary modes and those under 50 cm⁻¹ raised to that, which understates the entropy of what is loosely bound. They leave out the layer's own vibrations and the entropy of its arrangements. The products apart have no energy here, so no rise to them is counted.", "°C": [200, 300, 400], "forward": {"rev-vdW-DF2_zero_point_change_to_the_top_eV": -0.16, "rev-vdW-DF2_prefactor_over_the_top_at_300_°C_per_s": "3.6e+10", "log10_rate_constant_per_s": {"rev-vdW-DF2": [-1.2, 0.8, 2.2], "r²SCAN+rVV10": [2.4, 3.8, 4.8], "optB88-vdW": [-4.1, -1.5, 0.3], "RPBE": [-24.9, -18.7, -14.4], "range": [27.3, 22.5, 19.2], "range_without_RPBE": [6.5, 5.3, 4.5]}}, "from_the_gas": {"about": "Of an ideal gas that is trapped at every collision, and then either leaves or takes this step, on 15 sites a nm². It assumes a free way to where the path begins, which may be a ready hole in the layer, so the real chance may be orders of magnitude lower.", "collisions_per_site_and_s_at_10_Pa": [9400.0, 8600.0, 7900.0], "log10_chance_per_collision_if_the_way_in_is_free": {"rev-vdW-DF2": [-13.4, -11.9, -10.7], "r²SCAN+rVV10": [-9.7, -8.8, -8.2], "optB88-vdW": [-14.9, -13.2, -11.9], "RPBE": [-41.6, -35.2, -30.6], "range": [31.9, 26.4, 22.4], "range_without_RPBE": [5.2, 4.4, 3.7]}}}, "in_rev-vdW-DF2": {"apart": {"(CH3)3CNH2*": "it lies clear of the slab", "H*": "H to 3 Mo"}, "along_the_path": {"before": {"eV_against_the_top_on_the_structures_mesh": -1.02, "parting_N14–H16_Å": 1.03, "bonded": "N to 1 Mo"}, "top": {"eV_against_the_top_on_the_structures_mesh": 0.0, "parting_N14–H16_Å": 1.49, "bonded": "N to 1 Mo; H to 2 Mo"}, "after": {"eV_against_the_top_on_the_structures_mesh": -0.67, "parting_N14–H16_Å": 2.48, "bonded": "N to 1 Mo; H to 2 Mo"}}, "at_the_top": {"bonds_to_the_slab_Å": {"N14–Mo(s)": [2.09], "H16–Mo(s)": [1.99, 2.14]}, "own_bonds_Å": {"C1–C5": 1.51, "C5–C6": 1.54, "C5–C10": 1.53, "C5–N14": 1.49}, "bader_charge_e": -0.14, "bader_charges_e": {"C1": 0.01, "C5": 0.32, "C6": 0.01, "C10": 0.02, "N14": -0.99}, "work_function_eV": {"the_layer_alone": 6.63, "with_it": 5.95}, "wavenumbers_cm-1": "1290i 86 104 126 132 165 225 237 283 294 350 392 446 461 538 565 769 857 904 930 935 953 1001 1012 1137 1170 1188 1211 1311 1345 1355 1379 1386 1415 1428 1436 1450 1458 2686 2954 2957 3014 3017 3025 3053 3085 3093 3357", "to_the_nearest_spectators_Å": ["H12–O(l) 2.22", "H8–O(l) 2.29", "H15–C(l) 2.37"], "structure_Å": "C1 0.00 0.00 3.07; H2 -0.97 -0.42 2.80; H3 0.41 -0.59 3.90; H4 0.74 -0.14 2.24; C5 -0.07 1.47 3.41; C6 -1.16 1.77 4.45; H7 -1.13 2.83 4.74; H8 -2.16 1.54 4.08; H9 -0.97 1.17 5.35; C10 1.29 1.91 3.97; H11 1.44 1.47 4.96; H12 2.10 1.56 3.32; H13 1.36 3.01 4.06; N14 -0.39 2.27 2.20; H15 -0.58 3.22 2.54; H16 0.76 2.76 1.40; Mo(s) -0.59 2.01 0.14; Mo(s) 2.12 2.06 -0.11; O(l) 3.86 2.82 2.82; O(l) -3.43 0.04 2.89; C(l) 0.44 5.21 1.75"}}, "notes": ["(CH3)3CNH2* is bound differently on the clean face (N to 1 Mo), so the two faces' values are of unlike states."], "run_times": ["a search for a fragment's layers with the learned potential PET-MAD (104 atoms): 2,762 s on 16 vCPUs (AMD EPYC).", "anneals by molecular dynamics, and relaxations with a learned potential, and not DFT (88 atoms): 91 s on one shared H100.", "relaxations with a learned potential, and not DFT (88 atoms): 1 s on one shared H100.", "rev-vdW-DF2 relaxation of a slab in our DFT code, 4 runs (88 atoms): 81 to 189 s each on 16 vCPUs (AMD EPYC).", "rev-vdW-DF2 single point on a slab in our DFT code, with a search for lower electronic states, 4 runs (88 to 104 atoms): 43 to 470 s each on 16 vCPUs (AMD EPYC, Intel Xeon).", "a search for a fragment's poses with the learned potential PET-MAD (80 atoms): 191 s on 16 vCPUs (AMD EPYC).", "a search for a step's saddles with the learned potential PET-MAD, 2 runs (80 to 104 atoms): 655 to 2,345 s each on 16 vCPUs (AMD EPYC, Intel Xeon).", "a search for a fragment's poses among spectators with the learned potential PET-MAD (104 atoms): 410 s on 16 vCPUs (Intel Xeon).", "rev-vdW-DF2 search for a saddle and its ends in our DFT code, with the learned potential PET-MAD choosing the steps (104 atoms): 1,667 s on 16 vCPUs (AMD EPYC).", "r²SCAN+rVV10 single point on a slab in our DFT code, with a search for lower electronic states, 2 runs (88 to 104 atoms): 214 to 693 s each on 16 vCPUs (AMD EPYC, Intel Xeon).", "optB88-vdW single point on a slab in our DFT code, with a search for lower electronic states, 2 runs (88 to 104 atoms): 65 to 89 s each on 16 vCPUs (AMD EPYC).", "RPBE single point on a slab in our DFT code, with a search for lower electronic states, 2 runs (88 to 104 atoms): 53 to 101 s each on 16 vCPUs (AMD EPYC, Intel Xeon).", "rev-vdW-DF2 force constants of an adsorbate by finite differences in our DFT code, 3 runs (104 atoms): 735 to 2,213 s each on 16 vCPUs (Intel Xeon)."]}